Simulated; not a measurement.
{"formula": "Ca2MgSi2O7", "space_group": "P-42_1m", "property": "the electronic and static permittivities, Born charges and optical vibrations at Γ", "method": {"name": "the dielectric response, starting from the crystal as relaxed in r²SCAN+D4", "program": "our DFT code", "run_in": "r²SCAN+D4", "as_run": ["Our DFT code calculated the response to a field by perturbation theory in r²SCAN, and the vibrations at Γ from displacements in r²SCAN+D4, for the relaxed crystal."], "by_quantity": ["birefringence: r²SCAN, of the electrons alone, at long wavelengths; in size", "electronic permittivity: r²SCAN", "refractive index: r²SCAN, of the electrons alone, at long wavelengths"], "in_general": "Perturbation theory gives the electronic permittivity and, except in most magnets, the Born charges. Where it can't take the ground state's functional, another stands in. Harmonic vibrations give the ions' part. Against measurements, r²SCAN's electronic permittivity was typically 5% off (HSE06's 2%), at worst 31% high or 66% low, and the top frequency 3%. Across 120 crystals, r²SCAN's static permittivity was typically 4% off below 20, and 21% above. Our DFT code gives the electrons' response and force constants. A repeat uses VASP. Our own scripts take slopes where runs give only forces or Berry phases, impose symmetry and sum rules, find the modes, and apply Gonze and Lee's formulas."}, "notes": ["Our DFT code calculated the response to a field by perturbation theory in r²SCAN, and the vibrations at Γ from displacements in r²SCAN+D4, for the relaxed crystal."], "structure": {"cell": {"a": 7.799, "c": 4.968}, "sites": [["Ca", "4e", 0.1678, 0.6678, 0.4956], ["Mg", "2a", 0, 0, 0], ["Si", "4e", 0.3589, 0.8589, 0.0691], ["O", "2c", 0, 0.5, 0.8138], ["O", "4e", 0.3582, 0.8582, 0.7471], ["O", "8f", 0.0819, 0.1843, 0.7803]], "relaxed_in": "r²SCAN+D4", "starting_structure": "a calculated one from the Materials Project"}, "values": {"electronic_permittivity": "2.76 (in r²SCAN)", "static_permittivity": 10.4, "refractive_index": "1.661 (in r²SCAN)", "birefringence": "0.008 (in r²SCAN)", "lowest_optical_vibration_at_Γ_in_cm⁻¹": 50, "highest_vibration_at_Γ_without_the_longitudinal_shift_in_cm⁻¹": 1031, "highest_vibration_at_Γ_with_the_longitudinal_shift_in_cm⁻¹": 1099}, "notes_on_the_results": {"notes": ["Electronic permittivity ε∞, with the ions held: 2.75 in the plane of a and b and 2.78 along c, with a mean of 2.76. Well below the gap and above the vibrations, the mean gives a refractive index of 1.661, and the birefringence is 0.008, with the higher index for a field along c.", "Born charges in e, as means over directions: Ca +2.40 (principal values +2.10, +2.37 and +2.71), Mg +1.92 (principal values +1.61, +2.08 and +2.08), Si +2.82, O1 −1.89 (principal values −2.78, −1.56 and −1.32), O2 −1.75 (principal values −2.22, −1.61 and −1.42), O3 −1.74 (principal values −2.01, −1.69 and −1.52).", "Static permittivity, with the ions free and the cell held: 12.1 in the plane of a and b and 7.05 along c, with a mean of 10.4. Of the 7.66 that the ions add to the mean, 3.96 comes from the vibration at 129 cm⁻¹ (kinetic energy 49% Ca and 41% O). The lowest vibration that adds 0.1 or more is at 72 cm⁻¹ (55% O and 30% Ca), and adds 0.31. The polar vibrations' mean frequency, weighted by what each adds and taken over inverse squares, is 149 cm⁻¹.", "Optical vibrations at Γ, without the longitudinal shift, run from 50 to 1031 cm⁻¹, and number 69. The lowest one's kinetic energy is 49% Ca and 47% O, and the highest one's 76% O and 23% Si. With the field that a long polar wave brings, the highest frequency in any direction is 1099 cm⁻¹, and that vibration's kinetic energy is 52% O and 48% Si."]}, "run_times": {"this_calculation": ["Our DFT code, r²SCAN+D4 finite-difference Γ-point phonons with their ground state (24 atoms, 45 k-points): 10 min on 16 vCPUs (AMD EPYC).", "Our DFT code, r²SCAN DFPT permittivity and Born charges with their ground state (24 atoms, 45 k-points): 47 s on 16 vCPUs (AMD EPYC).", "Together these used 2.9 vCPU-hours."]}}